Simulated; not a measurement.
{"formula": "Ga7AlSb8", "space_group": "F-43m", "property": "pair of antisites", "of": {"defect": "Al and Ga on each other's sites", "charge": 0}, "method": {"name": "r²SCAN+rVV10 supercell, relaxed in a fixed cell", "program": "dft", "known_error": "It wasn't checked against measurement; in seven tests a larger cell changed it by up to 0.34 eV, and may change it by more where the two atoms aren't neighbours or leave their sites."}, "notes": ["Two nearby atoms of unlike elements, from among Al, Ga and Sb, were exchanged in a supercell of 64 atoms that repeats every 12.2 Å, and all atoms were relaxed in the fixed cell.", "Only the neutral defect was calculated, though in a crystal with a gap a charged one may cost less.", "An element's sites are numbered in the order in which the structure lists them.", "The values leave out spin–orbit coupling.", "The remaining notes are on the crystal's structure and ground state.", "Without spin–orbit coupling, a narrow gap in r²SCAN+rVV10 of a compound of Sb, Te, Hg or Tl can be too wide as well as too narrow.", "With spin–orbit coupling a gap in r²SCAN+rVV10 is usually too narrow, so it needn't be nearer the real one than the gap without."], "structure": {"cell": {"a": 12.222}, "sites": [["Ga", "4a", 0, 0, 0], ["Ga", "24g", 0.0002, 0.25, 0.25], ["Al", "4b", 0.5, 0.5, 0.5], ["Sb", "16e", 0.3746, 0.3746, 0.3746], ["Sb", "16e", 0.875, 0.875, 0.875]], "relaxed_in": "r²SCAN+rVV10", "starting_structure": "an ordered model of a disordered alloy, made by putting other elements into a structure from the Materials Project or the Crystallography Open Database and relaxing it with the learned potential PET-OMat"}, "values": {"energy_to_exchange_two_nearby_atoms_eV": -0.01}, "ground_state": {"method": "r²SCAN+rVV10", "program": "dft", "energy_above_hull_meV_per_atom": 1, "magnetic_order": "none"}, "notes_on_the_results": {"notes": ["The cheapest pair is Al–Ga2 (4.32 Å), whose exchange takes −0.01 eV. Since that is below zero, the crystal is lower with some atoms exchanged than in this order.", "The mean distance to the atoms that were nearest to each site goes from 2.65 to 2.64 Å with Ga on Al's site (4 Sb) and from 2.64 to 2.66 Å with Al on Ga2's site (4 Sb).", "The crystal's gap in r²SCAN+rVV10 is 0.58 eV, and the swap leaves no level deep in it, and no free electrons or holes.", "A learned potential (PET-OMat) gave DFT its first guesses, and found no other low minimum by pushing the atoms around this pair, leaving aside any in which it goes back. Also relaxed: Al–Ga1 (6.11 Å), at the same energy. Further pairs were relaxed only with that potential, which puts Ga1–Sb2 (2.65 Å), Ga2–Sb2 (2.65 Å), Ga2–Sb1 (2.64 Å) and 3 more higher, though it can misrank them."]}, "run_times": {"this_property": ["The learned potential PET-OMat, relaxations of a supercell with an antisite pair (64 atoms, 8 defect positions): 27 s on 16 vCPUs (AMD EPYC).", "r²SCAN+rVV10 relaxation in a fixed cell, 2 runs (64 atoms, 2×2×2 k-mesh, 4 steps): 41 to 44 s each on 16 vCPUs.", "r²SCAN+rVV10 relaxation in a fixed cell (64 atoms, 2×2×2 k-mesh, 4 steps): 4 s on one H100 GPU.", "r²SCAN+rVV10 single point, 3 runs (64 atoms): from 4 s (3×3×3 k-mesh) to 5 s (2×2×2 k-mesh, spin-polarised) on one H100 GPU, summing to 13 s.", "r²SCAN+rVV10 single point, 5 runs: from 10 s (16 atoms, 32 k-points) to 3.4 min (64 atoms, 3×3×3 k-mesh) on 4 vCPUs, summing to 8.3 min.", "Together these used 63 vCPU-minutes and 18 s of an H100.", "Its runs, timed or not, include those on the perfect crystal."]}}